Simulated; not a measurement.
{"formula": "Pd8InSb2", "space_group": "Cm", "property": "electric field gradients and quadrupole couplings", "method": {"name": "r²SCAN", "program": "our DFT code", "known_error": "In our tests on 74 crystals, 83 quadrupole couplings of various elements lay typically 10% from the measured ones, and within 25% four times in five, though small ones can be far off."}, "notes": ["The gradients are for atoms at rest. Vzz is the tensor's principal value of largest size. A coupling is the size of eQVzz/h, for the isotope's tabulated quadrupole moment Q (Stone, IAEA, INDC(NDS)-0833, 2021). A site's number counts its element's sites in the structure's order.", "Spin–orbit coupling is left out, which can move the gradients at and beside In and Sb. In our tests it moved some heavy elements' by next to nothing, and Bi's in Bi₂Se₃ by over half."], "caution": "Some of these results are doubtful; see the notes after them.", "structure": {"cell": {"a": 7.272, "b": 13.493, "c": 4.739, "beta": 126.62}, "sites": [["Pd", "2a", 0, 0, 0], ["Pd", "2a", 0.2333, 0, 0.729], ["Pd", "4b", 0.0982, 0.3789, 0.921], ["Pd", "4b", 0.3137, 0.1708, 0.1439], ["Pd", "4b", 0.3284, 0.311, 0.6454], ["In", "2a", 0.5787, 0, 0.4168], ["Sb", "4b", 0.0496, 0.1606, 0.3677]], "relaxed_in": "r²SCAN", "starting_structure": "a calculated one from the Alexandria database"}, "values": {"sites": {"Pd1": {"Vzz_1e21_V_per_m2": 3.58, "asymmetry": 0.11, "isotope": "105Pd", "quadrupole_coupling_size_MHz": 57.2, "highest_NQR_line_MHz": 17.1}, "Pd2": {"Vzz_1e21_V_per_m2": -1.27, "asymmetry": 0.67, "isotope": "105Pd", "quadrupole_coupling_size_MHz": 20.3, "highest_NQR_line_MHz": 5.68}, "Pd3": {"Vzz_1e21_V_per_m2": 3.66, "asymmetry": 0.9, "isotope": "105Pd", "quadrupole_coupling_size_MHz": 58.4, "highest_NQR_line_MHz": 15.7}, "Pd4": {"Vzz_1e21_V_per_m2": 2.63, "asymmetry": 0.08, "isotope": "105Pd", "quadrupole_coupling_size_MHz": 42.0, "highest_NQR_line_MHz": 12.6}, "Pd5": {"Vzz_1e21_V_per_m2": 3.51, "asymmetry": 0.81, "isotope": "105Pd", "quadrupole_coupling_size_MHz": 56.0, "highest_NQR_line_MHz": 15.3}, "In": {"Vzz_1e21_V_per_m2": 13.7, "asymmetry": 0.36, "isotope": "115In", "quadrupole_coupling_size_MHz": 256, "highest_NQR_line_MHz": 42.3}, "Sb": {"Vzz_1e21_V_per_m2": -6.23, "asymmetry": 0.49, "Vzz_axis": "at 36° to its shortest bond (to Pd)", "isotope": "121Sb", "quadrupole_coupling_size_MHz": 81.8, "highest_NQR_line_MHz": 23.5}}}, "ground_state": {"method": "r²SCAN", "program": "our DFT code", "energy_above_hull_meV_per_atom": 47, "magnetic_order": "none"}, "notes_on_the_results": {"notes": ["By Löwdin's projections, Sb's p orbital along the axis of Vzz holds 1.12 electrons, and the two across it 1.09 each on average. These counts move charge from anions to cations, so they compare only between sites with like neighbours, and to about 0.03 electron. In our tests an imbalance of under 0.2 electron followed the gradient poorly.", "The gradient at Pd1, Pd2, Pd3, Pd4 and Pd5 is what is left of large parts that cancel. In our repeats of gradients over 0.3 × 10²¹ V/m² that passed our other checks, our DFT code's and VASP's sizes differed by over a quarter at 3 of 36 sites of Pd and 12 of 55 of Pt.", "At Pd1, Pd2, Pd3, Pd4, Pd5 and In, a coarser mesh of k-points may change the gradient by up to a quarter, or by 0.04 × 10²¹ V/m² where it is small.", "Where the asymmetry is near 1, Vzz's sign and axis say little."]}, "run_times": {"this_property": ["Our DFT code, r²SCAN single point with electric field gradients, 2 runs (11 atoms): 28 s (540 k-points) and 79 s (1,088 k-points) on 16 vCPUs (Intel Xeon).", "Our DFT code, r²SCAN single point (11 atoms, 540 k-points): 32 s on 16 vCPUs (Intel Xeon).", "Together these used 37 vCPU-minutes."]}}